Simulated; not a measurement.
{"formula": "Ce2SbO2", "space_group": "I4/mmm", "property": "a calculation that gave no result", "of": {"calculation": "magnetocrystalline anisotropy", "settings": {"functional": "r2SCAN", "self-consistent": false}}, "method": {"name": "magnetocrystalline anisotropy, for the crystal as relaxed in r²SCAN", "program": "dft"}, "notes": ["The remaining notes are on the crystal's structure and ground state.", "r²SCAN leaves the 4f electron of trivalent Ce at the Fermi level, which can make an insulator a metal. A partly filled 4f shell has several states in r²SCAN, and a calculation can end in one that is up to 0.1 eV per atom above the lowest.", "Without a U, r²SCAN can turn an insulating oxide or halide with moments into a metal.", "r²SCAN can give a metal moments that are too large, or that the real one lacks, and can choose the wrong order."], "caution": "The crystal's structure or ground state is in some doubt; see the notes after the results.", "structure": {"cell": {"a": 3.99, "c": 13.073}, "sites": [["Ce", "4e", 0, 0, 0.3431], ["Sb", "2a", 0, 0, 0], ["O", "4d", 0, 0.5, 0.25]], "relaxed_in": "r²SCAN", "starting_structure": "a calculated one from the Materials Project"}, "ground_state": {"method": "r²SCAN", "program": "dft", "energy_above_hull_meV_per_atom": 0, "magnetic_order": "ferromagnetic", "kind_of_order_is_decided_in_this_method": false}, "notes_on_the_results": {"notes": ["The anisotropy is not settled, since the spins' response to spin–orbit coupling could not be solved.", "The remaining notes are on the crystal's structure and ground state.", "The magnetic order is undecided, since an order that lay near or below parallel spins in rougher runs has no final run on this structure.", "A distortion to a lower symmetry strains the crystal by up to 1.5% and shifts atoms by up to 0.03 Å, which is averaged out in the structure that is given."]}, "run_times": {"this_calculation": ["r²SCAN single point with force-theorem magnetic anisotropy, stopped by an error (10 atoms, 225 k-points, spin-polarised): 99 s on 16 vCPUs (AMD EPYC)."]}}